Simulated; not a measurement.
{"formula": "Ho2Zn17", "space_group": "R-3m", "property": "relaxed structure and formation energy", "method": {"name": "r²SCAN", "program": "our DFT code", "known_error": "On compounds of trivalent lanthanides with 4f in the core in our tests, it missed measured volumes by 1.5% and five formation enthalpies by 0.1 eV per atom on average. Its competing phases and elements may have used one too. Put on one zero, their energies agreed within 0.13 meV per atom in nine of ten, but about one magnetic run in fifty ended in another state."}, "notes": ["A learned potential took the relaxation's first steps, and DFT finished it. No distortion of lower symmetry was looked for, except any that an order of spins or orbitals brings, so the crystal may be unstable against one.", "The hull is built from a list of measured and predicted phases of these elements, in the same method. Most of those were relaxed by a learned potential and then loosely by DFT, which in a few left the potential's cell as it was.", "The states at the Fermi level are averaged over about 0.1 eV.", "A label such as Zn1 counts that element's sites, in the structure's order.", "The formation energy is relative to hcp Ho (taken without spin, though weak 5d moments would lower that metal by about 20 meV per atom in r²SCAN with 4f frozen) and hcp Zn.", "Ho is calculated as trivalent, with its 4f electrons held in the core, so their moment and levels are left out. Its PAW file is pslibrary's, regenerated with an added f projector that was set by agreement with VASP.", "Holding 4f in the core leaves false steps in formation energy from one lanthanide to the next. The energy above the hull mostly cancels these steps. A frozen 4f shell overstates the lanthanides' contraction."], "values": {"formation_energy_eV_per_atom": -0.279, "energy_above_hull_meV_per_atom": 0, "band_gap_eV": 0.0, "states_at_fermi_level_per_eV_per_atom": 0.21, "unenhanced_sommerfeld_coefficient_mJ_per_K2_per_mol_of_atoms": 0.49, "density_g_per_cm3": 8.22, "volume_Å3_per_atom": 15.32, "magnetic_order_without_4f_moments": "none", "dimensions_of_bonding": 3, "is_polar": false, "nearest_neighbours_Å": {"Zn–Zn": 2.51, "Ho–Zn": 3.05}, "neighbours": {"Ho": "19 Zn at 3.05 to 3.39 Å", "Zn1": "13 Zn at 2.57 to 2.92 Å and 1 Ho at 3.05 Å", "Zn2": "10 Zn (4 at 2.54, 4 at 2.59 and 2 at 2.69 Å) and 2 Ho at 3.35 Å [icosahedron]", "Zn3": "10 Zn at 2.54 to 2.92 Å and 2 Ho at 3.12 Å [distorted icosahedron]", "Zn4": "9 Zn at 2.51 to 2.82 Å and 3 Ho (1 at 3.16, 1 at 3.29 and 1 at 3.39 Å) [distorted icosahedron]"}, "lowest_mixture_of_other_formulas": [{"formula": "HoZn11", "space_group": "I4_1/amd", "share_of_atoms": 0.737, "formation_energy_eV_per_atom": -0.225, "structure_is_by_analogy": true}, {"formula": "HoZn5", "space_group": "P6/mmm", "share_of_atoms": 0.263, "formation_energy_eV_per_atom": -0.338, "structure_is_by_analogy": true}], "energy_above_that_mixture_meV_per_atom": -25}, "measured": ["Measured at an unlisted temperature: a = 8.957 Å and c = 13.126 Å (Journal of the Less-Common Metals 127, 189, 1987; COD 1522905). The relaxed volume is 4.2% smaller. In the measured cell, the relaxed fractional coordinates put every atom within 0.02 Å of its measured place.", "Measured: volume 16.00 Å³/atom (diffraction)."], "structure": {"cell": {"a": 8.827, "c": 12.944}, "sites": [["Ho", "6c", 0, 0, 0.335], ["Zn", "6c", 0, 0, 0.0994], ["Zn", "9d", 0.5, 0, 0.5], ["Zn", "18f", 0.2967, 0, 0], ["Zn", "18h", 0.1622, 0.8378, 0.4862]], "relaxed_in": "r²SCAN", "before_relaxation": {"source": "a measured one from the Crystallography Open Database", "space_group": "R-3m", "cell": {"a": 8.957, "c": 13.126}, "sites": [["Ho", "6c", 0, 0, 0.335], ["Zn", "6c", 0, 0, 0.0999], ["Zn", "9d", 0.5, 0, 0.5], ["Zn", "18f", 0.2984, 0, 0], ["Zn", "18h", 0.162, 0.838, 0.486]]}}, "notes_on_the_results": {"notes": ["Another structure of this formula, one from the Materials Project in space group P6_3/mmc, lies 2 meV per atom above the crystal, which counts as a tie, and has nearly the same volume.", "The relaxed crystal is itself among the listed phases, one from the Materials Project, and the Materials Project or the COD lists a sample in its space group.", "No lower state came from starting with parallel spins.", "Its electrons could fill whole bands, but these overlap the next by at least 0.80 eV."]}, "run_times": {"relaxation_and_ground_state": ["Our DFT code, r²SCAN single point, 2 runs (19 atoms): 17 s (112 k-points, light settings) and 21 s (32 k-points, spin-polarised) on 4 vCPUs (AMD EPYC).", "Our DFT code, r²SCAN single point, 3 runs (19 atoms): from 10 s (112 k-points, spin-polarised, light settings) to 13 s (400 k-points) on 16 vCPUs (AMD EPYC), summing to 34 s.", "Our DFT code, r²SCAN relaxation, 2 runs (19 atoms): 16 s (175 k-points, 5 steps) and 21 s (400 k-points, 4 steps) on 16 vCPUs (AMD EPYC).", "Our DFT code, r²SCAN single point with band energies (19 atoms, 175 k-points, bands at 98 k-points): 18 s on 16 vCPUs (AMD EPYC).", "Together these used 26 vCPU-minutes."]}}